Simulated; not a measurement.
{"step": "Rh(acac)3* + O* → Rh(acac)2* + CH3C(O)2CHC(CH3)O*", "abbreviations": {"acac": "acetylacetonate, C5H7O2"}, "face": "Rh(100)", "about": "Part of a network of reactions for the thermal atomic layer deposition of Rh on itself. The slab was cut from the crystal at rev-vdW-DF2's lattice (a = 3.811 Å), and is 7.6 Å thick, with its lowest 60% of atoms held. In rev-vdW-DF2 its surface energy is 14% above that of the lowest face that was tried, (111). In rev-vdW-DF2's tests of this slab with Cl, CO and an adatom, a finer k-mesh than the energies' moved an energy of adsorption by up to 0.01 eV (0.6%), a wider cell (where the site was the same) by 0.007 eV (0.4%), and more held layers by 0.02 eV (1.1%), where the percentages are of those energies' mean size.", "method": "Plane-wave PAW DFT in our DFT code. rev-vdW-DF2 made the structures and vibrations, from starts that learned potentials proposed, and r²SCAN+rVV10, optB88-vdW and RPBE are single points on those structures. optB88-vdW is close kin to rev-vdW-DF2, so their agreement shows little, and RPBE has no dispersion, so it binds large fragments too weakly. A star marks what is adsorbed. Each fragment is alone in its cell on a clean face, where a film that grows is crowded and rough. Energies are electronic, with no zero-point energy unless they say so. The slab is Rh125, with its lowest 75 atoms held, in a cell of 1.82 nm² by 27.5 Å, with a dipole correction. Its k-mesh is 2×2 shifted for structures and 3×3 shifted for energies, which are extrapolated from a Gaussian smearing of 0.2 eV. Each energy had a search for lower electronic states. rev-vdW-DF2's also tested for a magnet, and the other methods have spin only where it found one. Wavenumbers are with the slab held still, so by the reduced mass the stretch of a bond to one of its atoms is too low, by up to about half where that atom is much the lighter. Reactants and products are each at their lowest found, and apart, from runs that aren't among those timed here. For a metal complex that any cycle doses, a whole silane, H2, O2, O3 and N2O, that is only among the forms in which it lands from the gas. Atoms count as bonded within 1.22 times the sum of their covalent radii plus 0.1 Å, and hollows of different stacking aren't told apart.", "search": "The learned potential PET-MAD began 32 scans, and refined the lowest, which it also tried at 24 other places. Another learned potential climbed from 32 copies of the lowest tops. DFT tried 1 of the lowest paths, and a lower one may exist. Moves between sites and conformers are taken to be faster than the step. One calculator jumped between all these structures, which is the likely cause of any warning on its trajectory's energy.", "known_errors": ["Against 15 barriers of small molecules on Ru, Rh, Ir and NiAl, derived from measurements (three are those of functionals that match molecular beams, one of them RPBE), the mean absolute error was 0.41 eV (46% of the mean size) in rev-vdW-DF2, 0.50 (55%) in r²SCAN+rVV10, 0.35 (39%) in optB88-vdW and 0.16 (18%) in RPBE. On average rev-vdW-DF2 put the 7 from the gas 0.56 eV (77%) too low, the 5 splittings on the surface 0.29 eV (31%) too low and the 3 recombinations 0.28 eV (22%) too high. In rev-vdW-DF2, 29 differences between them of over 0.2 eV (0.87 on average) were 58% off, and 86% had the right sign. So rev-vdW-DF2 missed our pass mark (0.2 eV and 25%, with differences under 50% off and 85% right in sign). RPBE met it. Trends between faces are barely tested. No measured case had a halogen, a precursor or a large ligand, or was on Mo or a silicide.", "In all 26 whole reactions that were checked against tabulated enthalpies (of metal halides, carbonyls and RuO₄), all four methods put the way from the gaseous precursor to the film too far uphill, by a mean 1.6 to 1.9 eV a molecule (47% to 57% of the mean size). Their spread doesn't show this error, and how it's shared among the steps is unknown.", "A random 162 steps were searched again on PET-MAD alone, about three times as hard and from another seed. In rev-vdW-DF2 its top was over 0.1 eV lower (about 14% of a typical barrier) in 24, and that much higher in 11. Only 10 of the lower ones were converged saddles that lead to the products, and those were at most 0.5 eV lower.", "As a test of the program alone, VASP made r²SCAN+rVV10 single points on the same structures for 1099 steps of smaller fragments without spin. Its barriers differed from our DFT code's by a mean 0.004 eV (0.6% of their mean size), and by at most 0.03."], "outcome": "On the lowest proposed path DFT couldn't converge this step's saddle, so the barrier is only an estimate, which may be too high or too low. The top is no stationary point: DFT relaxed it with its reacting coordinates held where PET-MAD's path was highest, and with springs on any other bond within the adsorbate that was about to part. ", "reaction_energy_eV": {"rev-vdW-DF2": -1.2, "r²SCAN+rVV10": -1.5, "optB88-vdW": -1.05, "RPBE": -0.04, "range": "1.46 eV, 154% of their mean size (0.45 eV without RPBE)", "signs": "agree"}, "in_rev-vdW-DF2": {"apart": {"Rh(acac)3*": "C to 1 Rh (×5); O to 1 Rh (×2)", "O*": "O to 4 Rh", "Rh(acac)2*": "Rh to 1 Rh; C to 1 Rh (×6); O to 1 Rh (×2)", "CH3C(O)2CHC(CH3)O*": "C to 1 Rh (×2); O to 2 Rh (×2); O to 1 Rh"}, "at_the_top": {"bonds_to_the_slab_Å": {"Rh1–Rh(s)": [3.15], "C6–Rh(s)": [2.15], "O7–Rh(s)": [2.04], "C8–Rh(s)": [2.31], "C10–Rh(s)": [2.17], "O15–Rh(s)": [2.08], "C22–Rh(s)": [2.27], "C24–Rh(s)": [2.18], "O29–Rh(s)": [2.11, 2.16], "O44–Rh(s)": [1.94, 2.04, 2.29]}, "own_bonds_Å": {"C2–C6": 1.51, "Rh1–O7": 2.06, "C6–O7": 1.39, "C6–C8": 1.45, "C8–C10": 1.46, "C10–C11": 1.52, "Rh1–O15": 2.05, "C10–O15": 1.4, "C16–C20": 1.5, "Rh1–O21": 2.09, "C20–O21": 1.27, "C20–C22": 1.45, "C22–C24": 1.44, "C24–C25": 1.51, "C24–O29": 1.39, "C30–C34": 1.51, "Rh1–O35": 1.99, "C34–O35": 1.29, "C34–C36": 1.4, "C36–C38": 1.41, "C38–C39": 1.51, "Rh1–O43": 2.01, "C38–O43": 1.28}, "bader_charge_e": -1.5, "bader_charges_e": {"Rh1": 1.29, "C2": 0.03, "C6": 0.46, "O7": -0.96, "C8": -0.1, "C10": 0.43, "C11": 0.03, "O15": -0.96, "C16": 0.0, "C20": 0.8, "O21": -1.06, "C22": -0.11, "C24": 0.45, "C25": 0.01, "O29": -0.99, "C30": 0.03, "C34": 0.71, "O35": -1.01, "C36": -0.05, "C38": 0.76, "C39": 0.02, "O43": -1.04, "O44": -0.81}, "work_function_eV": {"clean": 5.37, "with_it": 3.84}, "d_band_centre_of_the_bonded_atoms_when_clean_eV": -1.69, "largest_move_of_a_slab_atom_Å": 0.57, "wavenumbers_cm-1": "68i 16i 23 43 51 62 69 85 94 96 99 105 140 155 162 164 174 178 181 188 196 201 223 226 231 240 248 250 258 265 273 286 293 296 310 347 373 375 394 413 418 435 447 453 479 501 504 534 539 560 575 588 626 635 644 657 685 701 772 792 809 814 850 866 919 933 935 956 978 987 990 992 998 1001 1002 1007 1013 1014 1042 1087 1133 1165 1182 1198 1222 1228 1255 1332 1334 1335 1341 1343 1346 1371 1388 1391 1392 1397 1400 1404 1407 1412 1417 1417 1418 1420 1427 1446 1451 1500 1540 2853 2854 2871 2900 2941 2950 2951 2958 2959 2985 3010 3010 3015 3022 3023 3035 3041 3055 3056 3056 3105"}}, "notes": ["Rh(acac)3* is taken as it lands from the gas, with no full bond from its Rh to the slab. A form with one may be much lower, and may be the one in which it lands on another face.", "Whatever has over nine atoms other than H is in a wider cell than the rest. Each energy is taken against its own cell's clean slab."], "run_times": ["a search for a fragment's poses with the learned potential PET-MAD (168 atoms): 4,399 s on 16 vCPUs (Intel Xeon).", "a search for a step's saddles with the learned potential PET-MAD (169 atoms): 7,548 s on 16 vCPUs (Intel Xeon).", "rev-vdW-DF2 search for a saddle and its ends in our DFT code, with the learned potential PET-MAD choosing the steps (169 atoms): 4,757 s on 16 vCPUs (AMD EPYC).", "rev-vdW-DF2 relaxation of a slab in our DFT code (125 atoms): 209 s on 16 vCPUs (Intel Xeon).", "a run of our DFT code that needed more memory, 2 runs (125 to 169 atoms): 252 to 1,071 s each on 16 vCPUs (AMD EPYC, Intel Xeon).", "rev-vdW-DF2 single point on a slab in our DFT code, with a search for lower electronic states, 2 runs (125 to 169 atoms): 553 to 957 s each on 32 vCPUs (AMD EPYC, Intel Xeon).", "r²SCAN+rVV10 single point on a slab in our DFT code, with a search for lower electronic states, 2 runs (125 to 169 atoms): 551 to 845 s each on 16 vCPUs (Intel Xeon).", "optB88-vdW single point on a slab in our DFT code, with a search for lower electronic states, 2 runs (125 to 169 atoms): 224 to 233 s each on 16 vCPUs (AMD EPYC, Intel Xeon).", "RPBE single point on a slab in our DFT code, with a search for lower electronic states, 2 runs (125 to 169 atoms): 101 to 298 s each on 16 vCPUs (AMD EPYC, Intel Xeon).", "rev-vdW-DF2 single point on a slab in our DFT code, with a search for lower electronic states (125 atoms): 273 s on 16 vCPUs (Intel Xeon).", "searches for saddles and their ends with a learned potential, and not DFT (169 atoms): 19 s on one shared H100.", "rev-vdW-DF2 force constants of an adsorbate by finite differences in our DFT code, 8 runs (169 atoms): 1,579 to 3,889 s each on 16 vCPUs (AMD EPYC, Intel Xeon)."]}